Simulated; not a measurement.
{"formula": "YCuSnS3", "space_group": "Pnma", "property": "electric field gradients and quadrupole couplings", "method": {"name": "r²SCAN", "program": "dft", "known_error": "In our tests on 74 crystals, 83 quadrupole couplings of various elements lay typically 10% from the measured ones, and within 25% four times in five, though small ones can be far off."}, "notes": ["The gradients are for atoms at rest. Vzz is the tensor's principal value of largest size. A coupling is the size of eQVzz/h, for the isotope's tabulated quadrupole moment Q (Stone, IAEA, INDC(NDS)-0833, 2021). A site's number counts its element's sites in the structure's order.", "Spin–orbit coupling is left out, which can move the gradients at and beside Sn. In our tests it moved some heavy elements' by next to nothing, and Bi's in Bi₂Se₃ by over half.", "The remaining notes are on the crystal's structure and ground state.", "r²SCAN puts Cu's and Ag's filled d levels too high, so such a compound's gap is typically 0.6 to 1.1 eV too narrow, and can close."], "caution": "Some of these results are doubtful; see the notes after them.", "values": {"sites": {"Y": {"Vzz_1e21_V_per_m2": 5.29, "asymmetry": 0.3}, "Cu": {"Vzz_1e21_V_per_m2": -2.02, "asymmetry": 0.45, "Vzz_axis": "towards a neighbouring S", "isotope": "63Cu", "quadrupole_coupling_size_MHz": 10.8, "highest_NQR_line_MHz": 5.56}, "Sn": {"Vzz_1e21_V_per_m2": -6.0, "asymmetry": 0.83}, "S1": {"Vzz_1e21_V_per_m2": -2.6, "asymmetry": 0.99, "isotope": "33S", "quadrupole_coupling_size_MHz": 4.36, "highest_NQR_line_MHz": 2.51}, "S2": {"Vzz_1e21_V_per_m2": 2.16, "asymmetry": 0.72, "isotope": "33S", "quadrupole_coupling_size_MHz": 3.63, "highest_NQR_line_MHz": 1.97}, "S3": {"Vzz_1e21_V_per_m2": 3.17, "asymmetry": 0.43, "isotope": "33S", "quadrupole_coupling_size_MHz": 5.33, "highest_NQR_line_MHz": 2.75}}}, "structure": {"cell": {"a": 7.928, "b": 4.038, "c": 15.492}, "sites": [["Y", "4c", 0.2386, 0.25, 0.0413], ["Cu", "4c", 0.1231, 0.25, 0.3718], ["Sn", "4c", 0.0996, 0.25, 0.7678], ["S", "4c", 0.0198, 0.25, 0.5967], ["S", "4c", 0.1845, 0.25, 0.2198], ["S", "4c", 0.3742, 0.25, 0.4433]], "relaxed_in": "r²SCAN", "starting_structure": "a calculated one from the Open Quantum Materials Database"}, "ground_state": {"method": "r²SCAN", "program": "dft", "energy_above_hull_meV_per_atom": 58, "magnetic_order": "none"}, "notes_on_the_results": {"notes": ["By Löwdin's projections, Cu's d orbitals hold 9.79 electrons, and dxy + dx²−y² − (dxz + dyz)/2 − dz² is 0.00, with z along the axis of Vzz. These counts move charge from anions to cations, so they compare only between sites with like neighbours, and to about 0.03 electron. A positive imbalance makes Vzz more positive, but uneven p orbitals, which aren't counted, often outweigh it.", "Where the asymmetry is near 1, Vzz's sign and axis say little."]}, "run_times": {"this_property": ["r²SCAN single point with electric field gradients (24 atoms, 80 k-points): 20 s on 16 vCPUs (Intel Xeon).", "r²SCAN single point (24 atoms, 80 k-points): 23 s on 16 vCPUs (Intel Xeon).", "Together these used 11 vCPU-minutes."]}}